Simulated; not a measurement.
{"subject": "A step of wet etching: the Ge–H bond of GeH(GeH₃)₂–H, attacked in water by H₂F₃⁻, with 3 further water molecules", "context": "The cluster is a free molecule that stands for one site of germanium, with no lattice to hold it. The etchant is met in concentrated HF. Clusters and etchants are crossed systematically, so this needn't be a workable etch, and one step's rate isn't a film's etch rate.", "cluster_smiles": "[GeH3][GeH:1]([GeH3])[H:2]", "etchant_smiles": "[F-:3].F.F", "numbered_atoms": "1 is the centre, 2 leaves it, and 3 or an atom like it attacks. Protons on N, O, S and halogens are free to move, so the names are of the starting forms.", "total_charge": -1, "method": {"search": "A learned potential (OrbMol-v2), with a correction for the solvent that we fitted to DFT, searched at random for the complexes, intermediates and saddles, with protons passing directly or by way of the other molecules. It kept only paths on which the named etchant breaks the named bond, though a water may bind the centre too, and which leave the cluster's other bonds whole. So an attack by another of the molecules, on another bond or on a capping group may be faster. Most of that search ran on a quicker network that we taught to copy the potential, which then refined the lowest. All structures are closed shells, so no path by way of radicals, or of the solid's own electrons and holes, was searched.", "structures_and_vibrations": "B3LYP-D4 in PySCF, in a C-PCM continuum of water with SMD's radii (but at least 2 Å for metals), then converged the lowest candidates, followed each saddle downhill to both its ends by relaxations in short steps, and gave the vibrations, by differences of its forces. Its basis is def2-SVP on H to F, and def2-TZVP on heavier atoms without the main groups' f functions, with diffuse functions on N, chalcogens and halogens. Every structure, vibration and energy here is from DFT or beyond. ", "energies": "Final energies are single points by PySCF, in the def2-TZVPD basis with density fitting, in SMD's continuum of water at 25 °C, with SMD18's radii for Br and I and at least 2 Å for each metal. Elements past Kr have def2's scalar-relativistic core potentials, and there is no other relativity, no spin–orbit coupling and no counterpoise correction. The second continuum is C-PCM, with 1.2 times the van der Waals radii (1.32 Å for H, and at least 2.4 Å for metals) and no surface tensions. The values in a vacuum are on the same structures. There most ions with two or more negative charges don't bind their last electrons, which only the basis holds in. CCSD(T) is a composite estimate of its basis limit in a vacuum, with ωB97M-V's solvation energy added: Hartree–Fock in quadruple zeta, MP2's correlation extrapolated from triple and quadruple zeta (both by PySCF), and Psi4's DLPNO-CCSD(T) less its local MP2 in triple zeta, with its normal cut-offs, but for a tight one on pairs and looser ones on triples. The bases are jun-cc-pV(n+d)Z for H, B to F and Al to Cl, cc-pwCVnZ for the d block, and aug-cc-pwCVnZ less its highest diffuse shell for the heavier p block, with core potentials from Cu on. The d block's outer cores and the heavier p block's d shells are correlated, and other cores are frozen. On 14 small reactions of ours, the local approximation was 0.014 eV (0.6% of their mean size) from canonical CCSD(T) on average, and at most 0.04 eV (3%), and bound every complex a little too weakly.", "charges_and_bond_orders": "Charges, Wiberg's bond orders (both in intrinsic atomic orbitals) and frontier levels are ωB97M-V's in SMD. Atoms are numbered by their lines in that point's own structure, and angles are in degrees.", "free_energies": "A free energy adds to each method's energy the zero-point and thermal terms of a rigid rotor and harmonic oscillator, with Grimme's free-rotor entropy for soft modes, at 1 mol/L. Each state is the lowest arrangement that was found for it, with no symmetry number or entropy of conformers, so values are for one bond. Changes of conformer and of hydrogen bonds, the moves of protons away from an intermediate's centre or within the reactants' and products' complexes, and a metal's uptake of water are all taken to be fast.", "barriers_and_rates": "The barrier is the largest rise in free energy along the path, from the separate reactants, their complex, or any intermediate that is reached before that rise's top. B3LYP-D4, with estimated thermal terms, judges which minima off the path are so reached. But where such a minimum seemed deep enough to raise the barrier, and its way in lay within about 30 kJ/mol of that top, ωB97M-V at 25 °C settles it for all methods. Every method's barrier is along the path that is lowest by ωB97M-V, which needn't be its own lowest. Rates are Eyring's, with no tunnelling or recrossing. The continuum is that of pure water at 25 °C at every temperature, which is a rough stand-in for a hot or concentrated bath, and its own entropy is counted in the energy. Bringing molecules together costs a gas's entropy here, so a barrier from the separate reactants probably grows too fast with temperature, by roughly 15 kJ/mol in 100 K, and these rates give no reliable activation energy."}, "known_errors": "These calculations missed their check against measurements, in every method. On 31 measured rates of molecules in water, ωB97M-V's barriers are 13 kJ/mol (17%) off on average, which is over a hundredfold in rate. It orders 49 of 53 clearly different pairs of molecules' rates rightly, but its differences are about as far off as the measured ones are large. Against 19 etch rates of Si, Ge and their compounds, each taken as one site's barrier, it's 27 kJ/mol (30%) off, and orders only 16 of 21 clear pairs rightly, so it doesn't predict selectivities. Its 22 activation energies are 30 kJ/mol (51%) too low on average. No molecule tested an oxidation, fluoride's attack on Si, or any bond of Si or Ge but Si–O, and nothing tested HfO₂, ZrO₂, a low-k film or any III–V compound but AlN. For bonds of Ge, ωB97M-V rightly makes SiGe slower than Si in TMAH, but with a barrier 40 kJ/mol (46%) too high. That of Ge in H₂O₂ is 57 (83%) too high, which wrongly makes it slower than Si there, though it really etches far faster. In our own tests, three new searches in place of the one, with an earlier and less thorough way of following them up, moved 102 barriers by 4 kJ/mol (6%) on average, 13 of them by over 10, and by at most 26. Converging and vibrating the structures again in a triple-zeta basis on every atom moved 21 smaller cases' barriers by 1.2 kJ/mol (1.4%) on average, and by at most 4. The forces leave out the grid's response. Adding it, on a finer grid, moved 34 structures' free energies by 0.3 kJ/mol on average (0.4% of a typical barrier), and by at most 3.", "separate_reactants": {"about": "The zero of every level is the cluster alone at 1 mol/L, and the etchant together with its waters at 1 mol/L, each in the continuum.", "cluster": {"centre": "Ge2", "centre's_charge": 0.15, "centre's_neighbours": [{"atoms": "Ge2–H7", "group": "H, which leaves", "length_ang": 1.546, "bond_order": 0.97, "charge": -0.08}, {"atoms": "Ge2–Ge1", "group": "GeH₃", "length_ang": 2.437, "bond_order": 0.99, "charge": 0.28, "angle_from_the_leaving_atom": 110}, {"atoms": "Ge2–Ge3", "group": "GeH₃", "length_ang": 2.437, "bond_order": 0.99, "charge": 0.28, "angle_from_the_leaving_atom": 110}, {"atoms": "Ge2–H8", "group": "H", "length_ang": 1.546, "bond_order": 0.97, "charge": -0.08, "angle_from_the_leaving_atom": 107}], "highest_filled_eV": -9.348, "lowest_empty_eV": 1.337}, "etchant_with_its_waters": {"molecules": "HF₂⁻ + HF + 3 H₂O", "highest_filled_eV": -11.493}}, "mechanism": "direct: no adduct of the new group was found to lie on the path", "lowest_path_found": [{"point": "the reactants' complex", "molecules": "Ge₃H₈ + HF₂⁻ + HF + 3 H₂O", "free_energy_at_25_C_kJ_per_mol": {"ωB97M-V": 28.9, "PBE0-D3(BJ)": 29.4, "r²SCAN-D4": 29.1, "LC-ωPBE-D3(BJ)": 28.2, "ωB97M-V in C-PCM": 41.9}, "energy_without_thermal_terms_by_ωB97M-V_kJ_per_mol": -25.4, "centre": "Ge2", "centre's_charge": 0.14, "centre's_neighbours": [{"atoms": "Ge2–H4", "group": "H, which leaves", "length_ang": 1.541, "bond_order": 0.97, "charge": -0.08}, {"atoms": "Ge2–Ge1", "group": "GeH₃", "length_ang": 2.435, "bond_order": 1.0, "charge": 0.27, "angle_from_the_leaving_atom": 110}, {"atoms": "Ge2–Ge3", "group": "GeH₃", "length_ang": 2.437, "bond_order": 0.99, "charge": 0.27, "angle_from_the_leaving_atom": 110}, {"atoms": "Ge2–H14", "group": "H", "length_ang": 1.547, "bond_order": 0.97, "charge": -0.07, "angle_from_the_leaving_atom": 107}]}, {"point": "saddle 1", "what": "Between the two ends of its descents, Ge2–F7 forms, Ge2–H4 breaks and H18 moves from F6 to H4.", "unstable_mode_per_cm": "506i", "that_mode_mostly_changes": ["F6–H18", "H4–H18", "Ge2–H4"], "free_energy_at_25_C_kJ_per_mol": {"ωB97M-V": 134.6, "PBE0-D3(BJ)": 135.9, "r²SCAN-D4": 122.4, "LC-ωPBE-D3(BJ)": 141.5, "ωB97M-V in C-PCM": 142.8}, "energy_without_thermal_terms_by_ωB97M-V_kJ_per_mol": 79.1, "centre": "Ge2", "centre's_charge": 0.44, "centre's_neighbours": [{"atoms": "Ge2–H4", "group": "H₂, which leaves", "length_ang": 1.934, "bond_order": 0.35, "charge": -0.24}, {"atoms": "Ge2–Ge1", "group": "GeH₃", "length_ang": 2.438, "bond_order": 0.97, "charge": 0.28, "angle_from_the_leaving_atom": 88}, {"atoms": "Ge2–Ge3", "group": "GeH₃", "length_ang": 2.439, "bond_order": 0.97, "charge": 0.28, "angle_from_the_leaving_atom": 92}, {"atoms": "Ge2–F7", "group": "F", "length_ang": 2.015, "bond_order": 0.34, "charge": -0.66, "hydrogen_bonds_accepted": 1, "angle_from_the_leaving_atom": 175}, {"atoms": "Ge2–H14", "group": "H", "length_ang": 1.543, "bond_order": 0.94, "charge": -0.08, "angle_from_the_leaving_atom": 84}], "other_changing_bonds": [{"atoms": "H4–H18", "length_ang": 0.991, "bond_order": 0.45}, {"atoms": "F6–H18", "length_ang": 1.18, "bond_order": 0.37}]}, {"point": "the products' complex", "molecules": "Ge₃H₉OF + HF₂⁻ + H₂ + 2 H₂O", "free_energy_at_25_C_kJ_per_mol": {"ωB97M-V": 19.0, "PBE0-D3(BJ)": 36.2, "r²SCAN-D4": 22.6, "LC-ωPBE-D3(BJ)": 29.0, "ωB97M-V in C-PCM": 22.6}, "energy_without_thermal_terms_by_ωB97M-V_kJ_per_mol": -13.9, "centre": "Ge2", "centre's_charge": 0.61, "centre's_neighbours": [{"atoms": "Ge2–H4", "group": "H₂, which leaves", "length_ang": 3.789, "bond_order": 0, "charge": -0.0}, {"atoms": "Ge2–Ge1", "group": "GeH₃", "length_ang": 2.44, "bond_order": 0.97, "charge": 0.27}, {"atoms": "Ge2–Ge3", "group": "GeH₃", "length_ang": 2.434, "bond_order": 0.97, "charge": 0.28}, {"atoms": "Ge2–F6", "group": "F", "length_ang": 1.882, "bond_order": 0.49, "charge": -0.66, "hydrogen_bonds_accepted": 0}, {"atoms": "Ge2–O8", "group": "OH₂", "length_ang": 2.519, "bond_order": 0.17, "charge": -0.78, "hydrogen_bonds_accepted": 0}, {"atoms": "Ge2–H14", "group": "H", "length_ang": 1.54, "bond_order": 0.94, "charge": -0.09}], "imaginary_modes_counted_as_real_per_cm": ["58i"]}], "barrier": {"at_25_C_kJ_per_mol": {"ωB97M-V": 134.6, "PBE0-D3(BJ)": 135.9, "r²SCAN-D4": 122.4, "LC-ωPBE-D3(BJ)": 141.5, "ωB97M-V in C-PCM": 142.8}, "range_over_the_methods_kJ_per_mol": 20.4, "that_range_as_percent_of_ωB97M-V's_barrier": 15, "by_ωB97M-V_it_runs": "from the separate reactants to saddle 1", "its_parts_by_ωB97M-V_kJ_per_mol": {"energy_in_a_vacuum": 53.6, "the_continuum": 25.5, "zero_point_energy": 1.0, "thermal_enthalpy": 2.2, "minus_T_times_entropy": 52.3}, "the_same_rise_by_the_structures'_B3LYP-D4_kJ_per_mol": 138.4}, "rates": [{"celsius": 25, "barrier_by_ωB97M-V_kJ_per_mol": 134.6, "log10_of_the_rate_per_second_with_1_mol_per_L_of_etchant": {"ωB97M-V": -10.8, "PBE0-D3(BJ)": -11.0, "r²SCAN-D4": -8.6, "LC-ωPBE-D3(BJ)": -12.0, "ωB97M-V in C-PCM": -12.2}, "log10_of_the_dilute_rate_constant_from_the_separate_reactants_by_ωB97M-V_L_per_mol_s": -10.8}, {"celsius": 80, "barrier_by_ωB97M-V_kJ_per_mol": 144.5, "log10_of_the_rate_per_second_with_1_mol_per_L_of_etchant": {"ωB97M-V": -8.5, "PBE0-D3(BJ)": -8.7, "r²SCAN-D4": -6.7, "LC-ωPBE-D3(BJ)": -9.5, "ωB97M-V in C-PCM": -9.7}}], "net_reaction": {"about": "That bond's reaction with the neutral reagent, between separate molecules in the continuum with no explicit water, each at 1 mol/L but for water, which is pure. Against eight measured equilibria, ωB97M-V's net reactions are 28 kJ/mol (109%) too favourable for the four in which HF replaces a borate's OH, and 6 (47%) off on average for the rest. Against the NBS tables (Wagman et al., J. Phys. Chem. Ref. Data 11, Suppl. 2, 1982), ωB97M-V in SMD hydrates a lone HF 14 kJ/mol (43%) too weakly, and a water 4 kJ/mol (16%) too strongly, which by itself makes the side with HF too high.", "smiles": "F + [GeH3][GeH2][GeH3] >> [F][GeH]([GeH3])[GeH3] + [H][H]", "free_energy_at_25_C_kJ_per_mol": {"ωB97M-V": -27.2, "PBE0-D3(BJ)": -18.7, "r²SCAN-D4": -31.8, "LC-ωPBE-D3(BJ)": -21.8, "CCSD(T)": -19.0, "ωB97M-V in C-PCM": -24.4}, "energy_without_thermal_terms_by_ωB97M-V_kJ_per_mol": -21.5}, "starts_in_the_search": 10273, "series": ["Ge–H, with H or GeH₃ on the centre, in which what changes is the number of GeH₃ groups on the centre", "MH–H with two M′H₃ groups, in which what changes is the elements M and M′", "GeH(GeH₃)₂–H with each etchant"], "structures_ang": {"the separate cluster": ["Ge 0.078 -1.775 1.013", "Ge -0.942 0.286 0.205", "Ge 0.616 1.564 -1.163", "H 1.325 -1.458 1.865", "H -0.905 -2.591 1.881", "H 0.518 -2.656 -0.175", "H -2.202 -0.053 -0.624", "H -1.400 1.145 1.406", "H -0.028 2.865 -1.689", "H 1.074 0.728 -2.376", "H 1.867 1.945 -0.344"], "the reactants' complex": ["Ge 0.116 -2.627 -1.312", "Ge -0.344 -0.342 -2.016", "Ge 1.738 0.846 -2.455", "H -1.159 0.401 -0.939", "F -0.988 -2.030 4.162", "F -1.920 2.756 1.046", "F -2.845 0.759 1.653", "O 0.716 2.634 0.737", "O 1.342 0.041 1.337", "O -1.025 -1.130 1.922", "H 0.679 -3.438 -2.499", "H 1.167 -2.649 -0.184", "H -1.156 -3.341 -0.806", "H -1.199 -0.366 -3.305", "H 2.289 0.486 -3.850", "H 2.806 0.468 -1.407", "H 1.538 2.378 -2.396", "H -1.003 -1.636 3.221", "H -2.385 1.763 1.344", "H 0.910 2.858 -0.187", "H -0.268 2.697 0.816", "H 1.149 0.976 1.070", "H 1.709 -0.376 0.541", "H -0.156 -0.704 1.693", "H -1.712 -0.423 1.815"], "saddle 1": ["Ge 2.426 -0.176 -0.432", "Ge 0.394 -0.914 -1.559", "Ge -1.909 -0.279 -1.071", "H 0.609 0.560 -2.794", "F -2.443 -2.346 2.773", "F 0.411 2.602 -2.083", "F 0.200 -2.556 -0.408", "O -0.179 -1.867 2.087", "O -0.476 2.654 0.432", "O 0.294 0.793 2.291", "H 2.346 1.306 -0.028", "H 2.707 -1.026 0.822", "H 3.610 -0.342 -1.411", "H 0.606 -1.788 -2.813", "H -2.825 -1.436 -1.528", "H -2.117 -0.076 0.439", "H -2.332 1.002 -1.815", "H 0.515 1.486 -2.455", "H -0.031 -2.149 1.146", "H 1.248 0.924 2.403", "H -1.491 -2.134 2.470", "H -1.441 2.617 0.357", "H -0.149 2.612 -0.501", "H -0.010 -0.889 2.107", "H 0.036 1.422 1.572"], "the products' complex": ["Ge -1.329 -1.083 1.541", "Ge 0.931 -0.208 1.824", "Ge 1.280 2.182 2.124", "H 3.582 -0.197 -0.884", "F -2.974 -0.001 -2.513", "F 1.234 -0.799 3.585", "F -1.686 -1.785 -3.120", "O 0.734 0.575 -0.562", "O 0.738 -1.749 -2.038", "O -1.758 1.711 -0.886", "H -1.608 -2.144 2.627", "H -2.356 0.057 1.705", "H -1.523 -1.724 0.155", "H 2.069 -1.007 1.163", "H 0.086 2.960 1.539", "H 2.565 2.638 1.404", "H 1.405 2.524 3.624", "H 4.189 -0.221 -1.342", "H -2.332 -0.893 -2.816", "H 0.729 -0.245 -1.112", "H -0.154 0.988 -0.698", "H -0.167 -1.803 -2.434", "H 0.770 -2.471 -1.392", "H -2.243 1.079 -1.473", "H -2.181 1.616 -0.019"]}, "run_times": ["search by a learned potential (OrbMol-v2) plus a model of solvation (25 atoms): 518 s on 32 vCPUs (AMD EPYC).", "convergence of saddles, with the descents to their ends, by B3LYP-D4 in C-PCM water, in PySCF (25 atoms): 1,006 s on 8 vCPUs (AMD EPYC).", "relaxation of the lowest candidates by B3LYP-D4 in C-PCM water, in PySCF, 2 runs (25 atoms): 390 to 640 s each on 8 vCPUs (AMD EPYC).", "vibrations by B3LYP-D4 in C-PCM water, in PySCF, 3 runs (25 atoms): 916 to 946 s each on 16 vCPUs (AMD EPYC).", "search by a learned potential (OrbMol-v2) plus a model of solvation, 3 runs (11 to 14 atoms): 69 to 416 s each on 16 vCPUs (AMD EPYC).", "relaxation of the lowest candidates by B3LYP-D4 in C-PCM water, in PySCF, 5 runs (2 to 14 atoms): 12 to 118 s each on 4 vCPUs (AMD EPYC).", "vibrations by B3LYP-D4 in C-PCM water, in PySCF, 5 runs (2 to 14 atoms): 4 to 311 s each on 4 vCPUs (AMD EPYC).", "search by a learned potential (OrbMol-v2) plus a model of solvation, 2 runs (2 atoms): 11 to 13 s each on 4 vCPUs (AMD EPYC).", "def2-TZVPD single points in PySCF, in four functionals in SMD water, and in ωB97M-V also in C-PCM and a vacuum, 8 runs (2 to 25 atoms): 5 to 1,062 s each on 4 vCPUs (AMD EPYC, Intel Xeon)."]}